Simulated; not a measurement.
{"formula": "Sc3Zn3Al", "space_group": "Imm2", "property": "magnetic ground state among collinear orders", "method": {"name": "r²SCAN", "program": "dft", "known_error": "On metals with no moment on V to Ni or in an f shell in our tests, it told rightly whether a magnet has a net moment or is an antiferromagnet in 4 of 7, gave moments to 7 of 18 that have no magnetic order, and made weak magnets' moments several times too large. Its competing phases and elements may have used any of our builds. Put on one zero, their energies agreed within 0.13 meV per atom in nine of ten, but about one magnetic run in fifty ended in another state."}, "notes": ["The moments are spins alone, and a site's is that within a sphere whose radius is about 0.4 of its atom's shortest bond.", "A label such as Sc1 counts that element's sites, in the structure's order.", "The polarisation is averaged over about 0.1 eV."], "caution": "Some of these results are doubtful; see the notes after them.", "values": {"magnetic_order": "ferromagnetic", "kind_of_order_is_decided_in_this_method": false, "net_moment_μB_per_formula_unit": 0.96, "magnetisation_T": 0.086, "site_moments_μB": {"Sc1": 0.23, "Sc2": 0.22, "Sc3": 0.08}, "spin_polarisation_at_fermi_level_percent": 18, "list_of_orders": [{"order": "spins opposed in all of the Sc1–Sc2 pairs at 7.28 Å", "energy_meV_per_magnetic_atom": -0.5}, {"order": "parallel spins", "energy_meV_per_magnetic_atom": 0}, {"order": "no moments", "energy_meV_per_magnetic_atom": 6.5}]}, "structure": {"cell": {"a": 3.289, "b": 4.287, "c": 18.419}, "sites": [["Sc", "2a", 0, 0, 0], ["Sc", "2a", 0, 0, 0.3952], ["Sc", "2b", 0, 0.5, 0.1931], ["Zn", "2a", 0, 0, 0.5539], ["Zn", "2a", 0, 0, 0.8384], ["Zn", "2b", 0, 0.5, 0.6272], ["Al", "2b", 0, 0.5, 0.7632]], "relaxed_in": "r²SCAN", "starting_structure": "a calculated one from the Alexandria database"}, "ground_state": {"method": "r²SCAN", "program": "dft", "energy_above_hull_meV_per_atom": 50}, "notes_on_the_results": {"notes": ["By their coarse meshes of k-points, the list's energies can be several meV off.", "The magnetic order is undecided, since the lowest states are too close to rank with confidence. One of them has opposed spins and no net moment, and the values are for another. DFT often gives a metal weak moments that the real one lacks, so this one's may not be real.", "This is the lowest state found from 11 collinear starts. The list's distances and energies, per magnetic atom, are from rougher runs with fewer k-points, on the structure relaxed from parallel spins. With the full k-points, and relaxed only where that promised a gain, the best other state lies 0.7 meV per magnetic atom higher. The atoms that count as magnetic here are 2/3 of the Sc."]}}